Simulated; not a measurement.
{"material": "amorphous SiO₂/largely crystalline HfO₂ with an oxide layer of 50% Ba and 50% Tl, at 10.9×10¹⁴ cations/cm²", "family": "thinner and thicker dipole layers between amorphous silica and largely crystalline hafnia", "design": {"dopant": "Tl", "codopant": "Ba", "share": 50, "cations": 12}, "added_cations_1e14_per_cm2": {"Ba": 5.44, "Tl": 5.44}, "method": "Learned potentials made this structure. NEP89 quenched the two films, and PET-MAD relaxed them, and then, with every mass set to 25 u, melted the middle of the stack at 5000 K, held it at 3200 K for 4.5 ps, cooled it to 1400 K in 9 ps and then to 100 K, and relaxed it. r²SCAN at 500 eV (PAW, Γ point, dipole correction) then relaxed it for up to 12 steps, towards 0.12 eV/Å. Atoms tagged 0 stayed where the potentials put them, and those tagged 2 moved as one body. The undoped stacks' and crystalline oxides' values were calculated beforehand in the DFT code, with the same PAW files. A threshold shift is the vacuum step of a blank, which is the same stack with a layer of HfO₂, less this stack's. The blank's layer has as many cations as this one. What HSE06 adds to the blank is taken from a blank with eight. No cell was tested for whether bonds still join the silica to the hafnia.", "check_against_measurements": "At this dose the method failed its check. With La, Al and Y, mean shifts from the blank were 0.37 V off, where predicting no shift gives 0.29, though the three came out in the measured order. From the stack with no layer, which wasn't the check's zero, they were 0.20 V off. The measured values were interpolated or scaled from other doses, and the other elements and quantities are unchecked at this one. No measured shift was compared for Ba. No measured shift was compared for Tl.", "limits": "There is no silicon channel, gate metal or fixed charge, and the layer was put at the interface by hand. The potentials have no explicit long-range electrostatics. PET-MAD's energies favour large dipoles more than r²SCAN's do, so it probably exaggerates differences between layers. The slab's free faces can set its gap. The melt's height is fixed by an assumed volume for each oxide, which the added thickness mostly repeats.", "note": "This is one small glass. Its step scatters from glass to glass by 0.6 to 1.2 V, depending on the layer, so only the mean of many is a prediction. A state's shares are as the DFT code divides it among the atoms, and another division would give other shares.", "zero_of_the_shifts": "The blank only adds HfO₂ to HfO₂, which should shift nothing, yet its vacuum step lies 0.41 ± 0.05 V from that of the stack with no layer, for an unknown cause. So the zero of these shifts is unsure by about that much, and those from the blank were mostly more negative than the measured ones.", "threshold_shift_of_all_cells_V": {"mean": -1.543, "standard_error": 0.081, "cells": 124, "mean_from_the_stack_with_no_layer": -1.138}, "r2SCAN": {"vacuum_step_hafnia_less_silica_eV": -1.076, "slab_gap_eV": 2.586, "highest_filled_state_shares": {"Si": 0.02, "O": 0.66, "Hf": 0.02, "Tl": 0.28, "Ba": 0.02}, "lowest_empty_state_shares": {"Si": 0.01, "O": 0.28, "Hf": 0.01, "Tl": 0.66, "Ba": 0.05}, "threshold_shift_V": -0.677, "largest_force_left_eV_per_angstrom": 0.401, "dopants": {"Ba": {"effective_coordination_number": 5.49, "oxygen_bond_angstrom": 2.701, "share_of_its_oxygens_on_Si": 0.62, "share_of_its_oxygens_on_Hf": 0.52}, "Tl": {"effective_coordination_number": 3.61, "oxygen_bond_angstrom": 2.63, "share_of_its_oxygens_on_Si": 0.74, "share_of_its_oxygens_on_Hf": 0.26}}, "Si_O_Si_bridges": 39, "oxygens_on_one_Si": 19, "O_O_bonds": 0}, "structure_from_the_learned_potentials": {"cell_angstrom": [10.5, 10.5, 31.0], "elements": "Si O O O O O O O O O Si O Si O O Si Si Si O O O O Si O O O O O Si O O Si O O O Si Si O O O O O O O O Si O Si O O Si Si Si O Si Si Si Si O O Si O O Si O O O Si O O Si O O O Hf Hf Hf O O Hf Hf O O O O Hf O O O Hf O O Hf O O O Hf O O Hf Hf Hf O Hf O O O O Hf O Hf O O O Hf Hf O O O O Hf O Hf O Hf O O O O Hf O O O O O O O Hf O O O O Hf Hf O Tl O O O Ba Tl Ba Ba O Ba O Tl O Tl O Ba O Tl Tl Ba", "tags": "101111111000101100001001001001001111110001001000101111111000110011000111211211111111222211121212121221211221222221112122212122121222112111211222111111111111111111111", "positions_angstrom": [[8.971, 2.478, 10.886], [1.604, 3.578, 8.69], [2.844, 9.845, 10.191], [0.444, 5.027, 13.636], [7.298, 2.714, 10.87], [7.991, 9.707, 9.967], [7.289, 8.421, 12.331], [4.364, 6.0, 10.941], [5.426, 9.247, 10.612], [5.848, 6.997, 9.053], [1.526, 3.075, 7.157], [8.261, 9.441, 5.425], [7.84, 8.262, 13.972], [1.726, 1.472, 7.091], [10.056, 6.474, 11.575], [2.136, 0.727, 15.538], [8.939, 3.014, 6.072], [4.393, 4.19, 7.099], [9.164, 0.213, 7.549], [5.529, 4.785, 6.04], [9.238, 1.404, 9.699], [5.599, 0.946, 6.254], [9.341, 0.075, 5.931], [3.181, 1.907, 15.171], [7.541, 5.536, 7.61], [2.897, 3.779, 6.493], [4.145, 7.41, 20.076], [0.413, 10.182, 5.669], [8.28, 0.438, 8.869], [0.646, 0.981, 14.977], [4.138, 5.215, 8.331], [7.196, 8.347, 6.058], [0.293, 5.834, 9.064], [7.056, 9.242, 15.012], [4.838, 1.263, 10.463], [6.052, 1.823, 11.496], [2.04, 8.708, 9.25], [9.529, 2.007, 12.287], [1.435, 9.415, 7.909], [3.192, 10.084, 6.021], [8.231, 4.339, 5.368], [7.588, 6.711, 14.396], [5.116, 2.912, 7.794], [6.744, 0.899, 8.584], [8.518, 6.985, 9.694], [7.1, 5.345, 6.05], [7.702, 2.66, 7.095], [7.386, 6.855, 8.554], [0.617, 8.262, 9.978], [7.171, 6.848, 5.37], [0.688, 4.41, 9.779], [4.34, 6.413, 9.413], [0.889, 0.682, 18.29], [5.393, 2.471, 12.778], [4.42, 10.297, 9.864], [10.115, 6.947, 10.036], [6.941, 9.522, 11.207], [1.708, 10.411, 6.653], [7.702, 8.119, 7.587], [9.097, 1.572, 5.28], [5.271, 6.244, 20.743], [1.495, 4.795, 11.148], [4.488, 10.1, 8.25], [6.295, 1.896, 7.392], [2.738, 9.791, 15.045], [9.412, 8.606, 13.898], [5.653, 8.899, 6.075], [4.717, 10.113, 6.641], [10.487, 3.394, 6.583], [3.128, 7.52, 9.057], [0.9, 5.841, 12.334], [9.757, 3.77, 10.24], [4.696, 5.982, 25.72], [3.815, 5.744, 21.622], [7.284, 4.35, 18.007], [6.135, 9.485, 24.193], [10.131, 2.64, 20.368], [8.828, 5.718, 18.2], [3.64, 9.318, 21.695], [7.856, 0.656, 21.656], [2.595, 7.558, 21.55], [3.464, 3.366, 20.321], [8.881, 2.583, 21.986], [5.245, 9.336, 18.308], [2.254, 5.984, 25.669], [0.885, 2.484, 24.188], [9.947, 9.484, 25.72], [5.02, 0.735, 23.902], [6.461, 7.5, 20.199], [5.244, 2.481, 20.133], [1.497, 0.415, 19.826], [10.269, 7.734, 23.905], [5.246, 9.459, 20.258], [5.021, 7.733, 23.906], [6.648, 0.613, 20.059], [10.27, 4.235, 23.904], [10.386, 9.4, 20.335], [2.254, 2.484, 25.661], [1.805, 7.115, 12.705], [8.801, 4.233, 25.297], [6.138, 2.484, 24.198], [7.628, 4.26, 21.557], [9.947, 5.984, 25.72], [7.922, 7.635, 21.578], [4.144, 0.81, 20.414], [5.02, 4.233, 23.906], [2.296, 0.732, 23.706], [9.358, 0.743, 20.243], [0.886, 5.985, 24.194], [2.255, 9.488, 25.666], [3.548, 4.232, 25.294], [7.506, 2.487, 25.676], [7.548, 4.23, 23.713], [6.266, 2.568, 21.94], [2.257, 4.314, 21.57], [10.371, 6.162, 19.364], [7.548, 0.739, 23.713], [1.282, 2.407, 21.922], [7.547, 7.734, 23.712], [4.696, 9.483, 25.717], [3.548, 0.732, 25.291], [5.958, 4.814, 20.099], [6.135, 5.983, 24.196], [6.32, 6.07, 22.126], [3.55, 7.732, 25.295], [7.505, 9.487, 25.666], [6.443, 9.479, 22.053], [2.298, 4.236, 23.707], [1.128, 9.549, 22.045], [8.8, 7.733, 25.296], [9.949, 2.482, 25.717], [10.269, 0.733, 23.902], [1.216, 6.168, 17.984], [1.257, 6.046, 22.097], [4.696, 2.481, 25.72], [7.971, 3.254, 16.553], [1.295, 7.859, 20.04], [2.52, 0.53, 21.587], [7.506, 5.985, 25.668], [8.963, 9.394, 21.854], [9.167, 7.892, 19.816], [2.298, 7.734, 23.711], [0.885, 9.484, 24.192], [8.801, 0.733, 25.296], [6.782, 0.427, 12.02], [5.837, 5.156, 14.978], [6.085, 5.687, 17.194], [8.382, 3.516, 19.738], [10.407, 9.892, 18.2], [5.142, 0.336, 14.452], [0.191, 6.929, 15.252], [7.921, 0.996, 17.799], [7.303, 7.828, 17.432], [8.861, 5.832, 21.404], [0.631, 9.883, 12.822], [5.983, 2.718, 18.36], [2.464, 4.023, 17.684], [0.153, 2.121, 18.36], [3.265, 3.575, 13.292], [0.715, 4.382, 20.156], [2.818, 8.29, 17.662], [2.1, 0.596, 17.234], [4.099, 7.434, 12.774], [7.085, 5.581, 11.872], [9.727, 3.052, 14.599]]}, "structure_after_r2SCAN": {"cell_angstrom": [10.5, 10.5, 31.0], "elements": "Si O O O O O O O O O Si O Si O O Si Si Si O O O O Si O O O O O Si O O Si O O O Si Si O O O O O O O O Si O Si O O Si Si Si O Si Si Si Si O O Si O O Si O O O Si O O Si O O O Hf Hf Hf O O Hf Hf O O O O Hf O O O Hf O O Hf O O O Hf O O Hf Hf Hf O Hf O O O O Hf O Hf O O O Hf Hf O O O O Hf O Hf O Hf O O O O Hf O O O O O O O Hf O O O O Hf Hf O Tl O O O Ba Tl Ba Ba O Ba O Tl O Tl O Ba O Tl Tl Ba", "tags": "101111111000101100001001001001001111110001001000101111111000110011000111211211111111222211121212121221211221222221112122212122121222112111211222111111111111111111111", "positions_angstrom": [[8.871, 2.612, 10.793], [1.604, 3.578, 8.69], [2.824, 9.835, 10.176], [0.555, 5.076, 13.62], [7.193, 2.803, 10.627], [7.977, 9.685, 9.934], [7.219, 8.508, 12.337], [4.384, 5.99, 10.93], [5.4, 9.273, 10.612], [5.848, 6.997, 9.053], [1.526, 3.075, 7.157], [8.261, 9.441, 5.425], [8.013, 8.433, 13.851], [1.726, 1.472, 7.091], [10.103, 6.462, 11.548], [2.496, 0.645, 15.144], [8.939, 3.014, 6.072], [4.393, 4.19, 7.099], [9.164, 0.213, 7.549], [5.529, 4.785, 6.04], [9.197, 1.412, 9.741], [5.599, 0.946, 6.254], [9.341, 0.075, 5.931], [3.381, 2.007, 15.172], [7.541, 5.536, 7.61], [2.897, 3.779, 6.493], [4.295, 6.769, 19.532], [0.413, 10.182, 5.669], [8.28, 0.438, 8.869], [1.021, 0.862, 14.553], [4.138, 5.215, 8.331], [7.196, 8.347, 6.058], [0.352, 5.879, 9.04], [7.349, 9.42, 14.972], [4.763, 1.291, 10.382], [6.005, 1.892, 11.333], [2.04, 8.698, 9.234], [9.314, 2.379, 12.267], [1.435, 9.415, 7.909], [3.192, 10.084, 6.021], [8.231, 4.339, 5.368], [7.859, 6.903, 14.422], [5.116, 2.912, 7.794], [6.744, 0.899, 8.584], [8.543, 6.984, 9.665], [7.1, 5.345, 6.05], [7.702, 2.66, 7.095], [7.386, 6.855, 8.554], [0.621, 8.279, 9.967], [7.171, 6.848, 5.37], [0.66, 4.423, 9.726], [4.332, 6.416, 9.404], [1.042, 0.162, 17.693], [5.388, 2.614, 12.592], [4.392, 10.296, 9.852], [10.132, 6.957, 10.021], [6.918, 9.578, 11.178], [1.708, 10.411, 6.653], [7.702, 8.119, 7.587], [9.097, 1.572, 5.28], [5.403, 5.58, 20.16], [1.461, 4.714, 11.118], [4.488, 10.1, 8.25], [6.295, 1.896, 7.392], [3.282, 9.959, 14.386], [9.543, 8.798, 13.566], [5.653, 8.899, 6.075], [4.717, 10.113, 6.641], [10.487, 3.394, 6.583], [3.13, 7.516, 9.034], [0.955, 5.831, 12.277], [9.679, 3.834, 10.043], [4.846, 5.349, 25.12], [3.935, 5.071, 21.008], [7.311, 3.755, 17.486], [6.284, 8.852, 23.593], [10.286, 1.957, 19.748], [8.937, 5.034, 17.59], [3.731, 8.692, 21.112], [7.975, 0.016, 21.043], [2.73, 6.914, 20.957], [3.623, 2.589, 19.928], [9.045, 1.942, 21.364], [5.248, 8.668, 17.779], [2.404, 5.351, 25.068], [1.034, 1.852, 23.588], [10.096, 8.851, 25.119], [5.17, 0.102, 23.302], [6.604, 6.84, 19.613], [5.391, 1.738, 19.548], [1.512, 0.06, 19.297], [10.418, 7.102, 23.305], [5.327, 8.8, 19.714], [5.171, 7.1, 23.306], [6.752, -0.042, 19.446], [10.42, 3.602, 23.304], [10.526, 8.781, 19.731], [2.404, 1.852, 25.061], [1.93, 7.085, 12.529], [8.95, 3.6, 24.696], [6.287, 1.851, 23.598], [7.78, 3.596, 20.952], [10.096, 5.351, 25.119], [8.072, 6.991, 20.983], [4.239, 0.113, 19.779], [5.17, 3.6, 23.305], [2.445, 0.099, 23.106], [9.426, 0.081, 19.6], [1.035, 5.352, 23.593], [2.404, 8.855, 25.066], [3.698, 3.599, 24.694], [7.655, 1.854, 25.075], [7.698, 3.597, 23.112], [6.426, 1.889, 21.348], [2.356, 3.664, 20.985], [10.52, 5.507, 18.706], [7.697, 0.107, 23.112], [1.368, 1.794, 21.378], [7.697, 7.101, 23.112], [4.845, 8.85, 25.117], [3.698, 0.1, 24.691], [6.09, 4.155, 19.502], [6.284, 5.35, 23.595], [6.442, 5.422, 21.528], [3.699, 7.1, 24.695], [7.654, 8.855, 25.066], [6.583, 8.838, 21.456], [2.448, 3.603, 23.107], [1.252, 8.974, 21.423], [8.949, 7.101, 24.695], [10.098, 1.85, 25.116], [10.418, 0.101, 23.301], [1.296, 5.585, 17.31], [1.382, 5.426, 21.5], [4.845, 1.849, 25.12], [7.863, 2.752, 15.902], [1.464, 7.26, 19.431], [2.633, -0.044, 20.993], [7.655, 5.352, 25.068], [9.1, 8.754, 21.245], [9.323, 7.253, 19.203], [2.447, 7.101, 23.111], [1.035, 8.851, 23.592], [8.95, 0.101, 24.696], [6.784, 0.543, 11.887], [6.399, 4.887, 14.48], [6.111, 5.141, 16.753], [8.47, 2.832, 19.126], [10.708, 9.272, 17.61], [5.674, 0.883, 14.594], [-0.061, 6.923, 15.119], [8.127, 0.396, 17.163], [7.384, 7.314, 17.029], [8.98, 5.185, 20.82], [1.047, 9.696, 12.571], [5.985, 2.084, 17.726], [3.321, 3.686, 17.197], [0.143, 1.504, 17.662], [3.329, 3.713, 13.178], [0.835, 3.728, 19.538], [2.919, 7.736, 17.095], [2.346, 0.142, 16.758], [4.188, 7.287, 12.967], [6.934, 5.452, 11.504], [10.088, 2.946, 14.6]]}, "run_times": ["melt and quench of 2 cells with the learned potential PET-MAD, 64 runs (165 atoms): 3,746 to 5,618 s each on 4 vCPUs (AMD EPYC).", "r²SCAN relaxation, 124 runs (165 atoms): 135 to 843 s each on 16 vCPUs (AMD EPYC, Intel Xeon).", "HSE06 single point, 4 runs (165 atoms): 507 to 550 s each on 16 vCPUs (AMD EPYC)."]}